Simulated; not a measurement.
{"formula": "Li3CoCr3O8", "space_group": "R-3m", "property": "band gap", "method": {"name": "HSE06, without phonons or spin–orbit coupling", "program": "dft", "known_error": "In our tests on 44 magnetic insulators of 3d metals, HSE06 missed the measured gap, mostly an edge of absorption, by 0.7 eV on average, and was usually too wide."}, "notes": ["Whether the gap is direct is judged in the zone of the magnetic cell, which is twice as large as the crystal's primitive cell and folds its bands.", "The remaining notes are on the crystal's structure and ground state.", "r²SCAN+U can choose the wrong magnetic order, or give one to a crystal that really has none."], "caution": "Some of these results are doubtful; see the notes after them.", "values": {"band_gap_eV": 2.3, "gap_type": "direct", "least_direct_gap_eV": 2.3, "sizes_of_the_largest_moments_within_atomic_spheres_μB": {"Cr": 2.44, "Co": 1.1}}, "structure": {"cell": {"a": 5.766, "c": 14.352}, "sites": [["Li", "9d", 0.5, 0, 0.5], ["Co", "3a", 0, 0, 0], ["Cr", "9e", 0.5, 0, 0], ["O", "6c", 0, 0, 0.2575], ["O", "18h", 0.159, 0.841, 0.0714]], "relaxed_in": "r²SCAN+U (U = 2.3 eV on Co and 1 eV on Cr)", "starting_structure": "a calculated one from the Materials Project"}, "ground_state": {"method": "r²SCAN+U", "program": "dft", "energy_above_hull_meV_per_atom": 52, "band_gap_eV": 1.03, "magnetic_order": "antiferromagnetic", "kind_of_order_is_decided_in_this_method": false}, "notes_on_the_results": {"notes": ["HSE06's state is the lower of two that were found with the d or f orbitals filled differently, by 29 meV per atom.", "The remaining notes are on the crystal's structure and ground state.", "The magnetic order is undecided, since the states that were compared may fill their orbitals differently.", "In its magnetic order, a distortion strains the crystal by up to 0.2% and shifts atoms by up to 0.02 Å, which is averaged out in the structure that is given."]}, "run_times": {"this_property": ["HSE06 single point with band energies, 2 runs (30 atoms, 24 k-points, bands at 4 k-points, spin-polarised): 46 to 48 s each on 16 vCPUs (AMD EPYC).", "PBEsol+U single point, 2 runs (30 atoms, 8 k-points, spin-polarised): 13 to 14 s each on 4 vCPUs (Intel Xeon).", "PBEsol+U search for the lowest filling of the orbitals (30 atoms, 8 k-points, spin-polarised, light settings): 2.8 min on 4 vCPUs (Intel Xeon).", "Together these used 38 vCPU-minutes."]}}